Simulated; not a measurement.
{"formula": "HfTe3", "space_group": "Cmcm", "property": "Bader charges", "method": {"name": "r²SCAN+rVV10, with Bader's analysis of the density", "program": "our DFT code", "known_error": "In our tests on over 100 crystals, our DFT code's and VASP's mean charges of an element differed by 0.01 e in the median, and by about 0.3 e at most, in perchlorates, where our DFT code's match a calculation with all the electrons."}, "notes": ["Sites are numbered by element in the order of the structure's list, and are given only where an element's atoms differ by 0.05 e or more.", "A Bader charge is not an oxidation state: in a salt it's usually smaller, and in an alloy it also counts how the atoms share the space.", "Our own script averages the atoms' charges, and gives any maximum of the density on a bond between two like atoms of a non-metal or metalloid to those atoms.", "Electrons between the atoms, as in an electride, count as an atom's unless the density has a maximum there.", "The values leave out spin–orbit coupling."], "caution": "The crystal's structure or ground state is in some doubt; see the notes after the results.", "values": {"mean_charges_e": {"Hf": 1.76, "Te": -0.59}, "charges_of_unlike_sites_e": {"Te1": -0.85, "Te2": -0.46}, "mean_basin_volumes_Å3": {"Hf": 14.8, "Te": 34.5}}, "structure": {"cell": {"a": 5.892, "b": 20.447, "c": 3.927}, "sites": [["Hf", "4c", 0, 0.1681, 0.25], ["Te", "4c", 0, 0.7247, 0.25], ["Te", "8g", 0.24, 0.9136, 0.25]], "relaxed_in": "r²SCAN+rVV10", "starting_structure": "a calculated one from the Alexandria database"}, "ground_state": {"method": "r²SCAN+rVV10", "program": "our DFT code", "energy_above_hull_meV_per_atom": 19, "magnetic_order": "none"}, "notes_on_the_results": {"notes": ["The remaining notes are on the crystal's structure and ground state.", "Another structure of this formula, one from the Materials Project in space group P2_1/m, lies 6 meV per atom below the crystal."]}, "run_times": {"this_property": ["Our DFT code, r²SCAN+rVV10 single point with Bader charges (8 atoms, 400 k-points): 16 s on 16 vCPUs (AMD EPYC)."]}}